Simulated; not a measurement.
{"formula": "C36H30Br2MnO2P2", "space_group": "P1", "property": "refractive index and optical absorption", "method": {"name": "r²SCAN+rVV10 by independent particles, moved to HSE06's gap, without excitons, local fields, phonons or spin–orbit coupling", "program": "dft", "known_error": "We have no test on magnets, and in our tests on 54 other crystals with direct gaps over 1.2 eV, it missed the refractive index measured below the gap by 3% on average."}, "notes": ["In a magnet one shift for all transitions is crude, and those within an ion's own shell, which colour many such crystals, are missing.", "The onsets share the error of HSE06's gap. We have no test on such salts of divalent manganese, and in our tests on ten ionic halides without moments, to which it gave 4 to 6 eV, HSE06 was 1.1 to 2.6 eV narrower than the measured band gap.", "Coordinates of k are in the reciprocal axes of the conventional cell.", "The remaining notes are on the crystal's structure and ground state.", "Without a U, the gap in r²SCAN+rVV10 of a compound with moments on an open d shell can be several times too narrow.", "r²SCAN+rVV10 can choose the wrong magnetic order, or give one to a crystal that really has none."], "caution": "The crystal's structure or ground state is in some doubt; see the notes after the results.", "values": {"refractive_index_at_long_wavelengths": 1.75, "electronic_permittivity": 3.06, "refractive_index_at_589_nm": 1.79, "refractive_index_at_589_nm_by_polarisation": {"at 46° from b": 1.74, "at 17° from a": 1.8, "at 24° from c": 1.82}, "birefringence_at_long_wavelengths": 0.071, "birefringence_at_589_nm": 0.078, "abbe_number": 27, "onset_of_direct_absorption_at_1_per_μm_eV": 4.37, "onset_above_band_gap_eV": 0.19, "onset_of_direct_absorption_at_10_per_μm_eV": 5.5, "direct_absorption_at_589_nm_per_μm": 0, "efficiency_of_an_ideal_solar_cell_0.5_μm_thick_by_direct_absorption_percent": 0.0}, "structure": {"cell": {"a": 9.841, "b": 9.89, "c": 10.503, "alpha": 65.22, "beta": 62.78, "gamma": 88.62}, "sites": [["Mn", "1a", 0.0014, 0.0016, 0.0027], ["H", "1a", 0.0116, 0.7493, 0.852], ["H", "1a", 0.016, 0.6155, 0.4692], ["H", "1a", 0.06, 0.1557, 0.5597], ["H", "1a", 0.125, 0.6913, 0.1785], ["H", "1a", 0.1608, 0.23, 0.2709], ["H", "1a", 0.197, 0.4993, 0.0799], ["H", "1a", 0.1579, 0.9046, 0.2771], ["H", "1a", 0.1629, 0.964, 0.4815], ["H", "1a", 0.2469, 0.3483, 0.7133], ["H", "1a", 0.2793, 0.7296, 0.8005], ["H", "1a", 0.2955, 0.2295, 0.0437], ["H", "1a", 0.4001, 0.5314, 0.7249], ["H", "1a", 0.3388, 0.2433, 0.5285], ["H", "1a", 0.3815, 0.8218, 0.1141], ["H", "1a", 0.3781, 0.5198, 0.3583], ["H", "1a", 0.3988, 0.9573, 0.5113], ["H", "1a", 0.4331, 0.2463, 0.1877], ["H", "1a", 0.4478, 0.2639, 0.7661], ["H", "1a", 0.5182, 0.5573, 0.0631], ["H", "1a", 0.5313, 0.5845, 0.8148], ["H", "1a", 0.5635, 0.1283, 0.5296], ["H", "1a", 0.6255, 0.877, 0.346], ["H", "1a", 0.69, 0.82, 0.5557], ["H", "1a", 0.7199, 0.2903, 0.0552], ["H", "1a", 0.7349, 0.3195, 0.6275], ["H", "1a", 0.8203, 0.9977, 0.8017], ["H", "1a", 0.8318, 0.025, 0.5502], ["H", "1a", 0.8317, 0.288, 0.3542], ["H", "1a", 0.8728, 0.5632, 0.1827], ["H", "1a", 0.861, 0.5743, 0.8263], ["C", "1a", 0.0305, 0.3801, 0.5323], ["C", "1a", 0.0447, 0.4499, 0.7684], ["C", "1a", 0.0482, 0.5312, 0.4256], ["C", "1a", 0.0629, 0.6622, 0.8199], ["C", "1a", 0.073, 0.2722, 0.4757], ["C", "1a", 0.1093, 0.5739, 0.2628], ["C", "1a", 0.1323, 0.3151, 0.3132], ["C", "1a", 0.151, 0.4659, 0.2068], ["C", "1a", 0.1964, 0.4376, 0.7412], ["C", "1a", 0.2143, 0.6506, 0.7912], ["C", "1a", 0.2814, 0.5394, 0.7502], ["C", "1a", 0.2585, 0.8944, 0.2952], ["C", "1a", 0.263, 0.9309, 0.4075], ["C", "1a", 0.3847, 0.8479, 0.2033], ["C", "1a", 0.3953, 0.9262, 0.4251], ["C", "1a", 0.4221, 0.2543, 0.9845], ["C", "1a", 0.4555, 0.3139, 0.4517], ["C", "1a", 0.4779, 0.469, 0.3558], ["C", "1a", 0.4989, 0.2628, 0.065], ["C", "1a", 0.5073, 0.2744, 0.8273], ["C", "1a", 0.5152, 0.838, 0.2246], ["C", "1a", 0.5215, 0.8797, 0.3341], ["C", "1a", 0.5824, 0.2488, 0.4521], ["C", "1a", 0.5853, 0.661, 0.952], ["C", "1a", 0.5925, 0.6769, 0.8111], ["C", "1a", 0.6289, 0.5589, 0.2581], ["C", "1a", 0.6608, 0.2888, 0.99], ["C", "1a", 0.6677, 0.7764, 0.9487], ["C", "1a", 0.6692, 0.3038, 0.75], ["C", "1a", 0.6812, 0.8077, 0.6669], ["C", "1a", 0.7325, 0.3384, 0.3555], ["C", "1a", 0.7556, 0.9087, 0.8039], ["C", "1a", 0.7621, 0.9238, 0.6636], ["C", "1a", 0.7465, 0.3104, 0.8313], ["C", "1a", 0.7561, 0.493, 0.2581], ["C", "1a", 0.9781, 0.5635, 0.8063], ["P", "1a", 0.6703, 0.7588, 0.125], ["P", "1a", 0.9516, 0.317, 0.744], ["O", "1a", 0.8284, 0.8316, 0.0817], ["O", "1a", 0.9858, 0.1607, 0.8139], ["Br", "1a", 0.2686, 0.959, 0.8758], ["Br", "1a", 0.9359, 0.0799, 0.2139]], "relaxed_in": "r²SCAN+rVV10", "starting_structure": "a measured one from the Crystallography Open Database"}, "ground_state": {"method": "r²SCAN+rVV10", "program": "dft", "energy_above_hull_meV_per_atom": 155, "magnetic_order": "ferromagnetic", "kind_of_order_is_decided_in_this_method": false}, "notes_on_the_results": {"notes": ["Every transition is moved up by 1.21 eV, which makes the least direct gap 4.21 eV, as in HSE06. The band gap in HSE06 is 4.18 eV, and without a phonon or the flip of a spin nothing is absorbed between the two.", "The transition across r²SCAN+rVV10's least direct gap, at the zone-boundary point k = (0.5, 0, 0), is weak: its Kane energy 2|p|²/m is 0.01 eV, as a mean over polarisations. The first transition at that point whose mean Kane energy is 1 eV or more lies 1.45 eV higher.", "Some polarisation reaches 1 per μm at 4.21 eV, and at 4.96 eV all of them do, a spread of 0.75 eV. The first polarisation lies at 28° from a and the last at 32° from c, 50° apart. In between, the strongest absorption falls back to 0.69 per μm, at 4.62 eV.", "Up to 11 eV, the mean ε₂, smoothed by 0.1 eV, has a peak of 6.5 at 6.3 eV.", "The remaining notes are on the crystal's structure and ground state.", "Its volume ends 5% smaller than in the measured structure from which it began. The calculation leaves out thermal and zero-point expansion.", "The magnetic order is undecided, since the lowest states are too close to rank with confidence. The spins lie 9.8 Å or more apart and hardly couple, so they would be paramagnetic at all but the lowest temperatures."]}, "run_times": {"this_property": ["HSE06 single point with band energies (73 atoms, 12 k-points, bands at 6 k-points, spin-polarised): 1.7 min on 32 vCPUs (AMD EPYC).", "r²SCAN+rVV10 single point with independent-particle optics (73 atoms, 4×4×4 k-mesh, 307 bands, k·p interpolation between the k-points, spin-polarised): 13 min on 16 vCPUs (Intel Xeon).", "r²SCAN+rVV10 single point with independent-particle optics (73 atoms, 4×4×4 k-mesh, 1 k-point for the optics, 110 empty bands, spin-polarised): 8.6 min on 16 vCPUs (Intel Xeon).", "Together these used 6.6 vCPU-hours."]}}